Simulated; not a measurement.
{"material": "amorphous Bi₆₈Si₃₂ oxide", "family": "optical oxide films and glasses", "design": {"base": "Bi", "second": "Si", "second_percent": 32, "third": null, "third_percent": 0, "fourth": null, "fourth_percent": 0}, "nominal_atomic_percent": {"Bi": 25.56, "O": 62.41, "Si": 12.03}, "method": "One cell of this glass, which learned potentials quenched from the melt and DFT then relaxed. One cell's values scatter about the glass's. Springs kept the hot anions from pairing. So fast a quench leaves more disorder than a real glass has, and the composition may really crystallise or unmix. VASP then calculated the cells in r²SCAN+rVV10 at one k-point, without spin. A cell counts as relaxed if no force is over 0.15 eV/Å. A learned potential proposes how the ions follow a strain or a field, and directions in which it slides are pinned. That can leave one cell's modulus a fifth too high. The moduli are Voigt's averages, an upper bound. Neighbours are counted within 1.32 times the cation's usual distance to its three nearest anions, and their means are over the cations. The mean bond length averages each kind of bond's median. The formation energy is from the elements' crystals and molecules, whose runs had their own cutoff and k-meshes, with no correction. The electrons' responses are plain r²SCAN's. The spectrum is of independent electrons on a finer mesh, with the empty bands raised by HSE06's shift. Tauc's line is fitted where α is 30,000 to 200,000 per cm, and no gap is given where it ends well below the cells' lowest transitions. The index is at 633 nm, from ε∞ in a finite field, with that spectrum's dispersion.", "check_against_measurements": {"summary": "Against measurements on dense films and bulk glasses of oxides and oxynitrides, this method's mean error, and its root-mean-square error in a change, were: density 1% low and 5% (45 cases); Young's modulus 18% low and 21% (29 cases); index 1% high and 3% (34 cases); dielectric constant κ 3% low and 37% (76 cases); Tauc gap 13% low and 23% (31 cases, and 1 with no value). Over amorphous materials of all sorts, they were 1% high and 2% for 50 bond lengths, and 1% high and 13% for 53 coordination numbers. No formation energy or thermal conductivity was compared.", "properties": {"density": {"bar": "met", "least_change_taken_as_resolved": "12%"}, "Young's modulus": {"bar": "missed, with an error in a change of 21% (23% among films), against a bar of 11% and 64% for predicting no change", "least_change_taken_as_resolved": "26%"}, "refractive index": {"bar": "missed, with an error in a change of 4.1% among films, against a bar of 3.5% and 19% for predicting no change", "least_change_taken_as_resolved": "7%"}, "dielectric constant κ": {"bar": "missed, with an error in a change of 37% (45% among films), against a bar of 15% and 90% for predicting no change", "least_change_taken_as_resolved": "57%"}, "Tauc gap": {"bar": "missed, with an error in a change of 23%, against a bar of 9% and 39% for predicting no change", "least_change_taken_as_resolved": "26%"}, "mean bond length": {"bar": "missed, with an error in a change of 2.7% among films, against a bar of 2% and 22% for predicting no change", "least_change_taken_as_resolved": "4%"}, "mean coordination number": {"bar": "missed, with an error in a change of 13% (15% among films), against a bar of 10% and 69% for predicting no change", "least_change_taken_as_resolved": "17%"}}}, "atoms_in_the_cell": {"Bi": 26, "O": 63, "Si": 12}, "density_g_per_cm3": 6.854, "youngs_modulus_gpa": 50.293, "mean_coordination": 4.711, "mean_bond_length_angstrom": 2.107, "formation_energy_ev_per_atom": -1.925, "bulk_modulus_gpa": 36.656, "shear_modulus_gpa": 19.78, "hse06_gap_between_levels_at_gamma_ev": 3.427, "failures": ["It gave no response to a field. Its Born charges missed their sum rule by over 0.1 e an atom, as a stalled run's can, and it is left out."], "structure_from_the_learned_potential": {"cubic_cell_side_angstrom": 11.937, "positions_angstrom": {"Bi": [[5.275, 3.594, 5.301], [3.486, 0.495, 8.244], [2.468, 5.749, 10.955], [9.425, 9.686, 0.603], [3.023, 8.863, 8.909], [0.349, 7.542, 1.653], [8.499, 1.542, 10.836], [3.396, 11.695, 3.928], [10.539, 1.651, 1.8], [1.127, 11.062, 11.381], [0.191, 2.237, 9.539], [3.419, 5.183, 2.28], [2.236, 4.429, 6.446], [8.1, 5.168, 6.39], [7.293, 3.727, 1.896], [7.274, 8.438, 7.621], [10.343, 4.521, 11.887], [9.3, 11.372, 7.382], [11.384, 1.739, 5.89], [6.4, 7.345, 4.09], [4.721, 11.402, 11.458], [10.437, 8.35, 4.981], [2.161, 7.414, 5.019], [7.729, 0.993, 4.445], [5.082, 3.122, 9.673], [5.54, 7.485, 11.605]], "O": [[7.055, 11.561, 11.359], [10.418, 6.483, 6.054], [3.565, 7.251, 2.999], [9.267, 9.437, 6.496], [2.573, 0.782, 11.612], [5.235, 11.757, 4.962], [6.886, 6.78, 1.528], [8.015, 9.038, 11.066], [8.447, 6.355, 8.205], [10.903, 5.362, 8.37], [10.364, 0.073, 3.209], [0.76, 10.985, 4.024], [7.896, 10.694, 8.983], [4.272, 5.777, 0.326], [2.349, 5.237, 4.536], [7.089, 2.695, 5.512], [5.873, 2.289, 0.755], [1.72, 5.716, 1.207], [4.518, 0.369, 2.056], [10.431, 7.763, 9.323], [5.656, 9.685, 10.247], [0.931, 8.939, 9.448], [3.055, 10.704, 9.908], [10.362, 2.783, 10.487], [2.4, 10.924, 5.996], [11.806, 4.145, 6.197], [11.705, 11.561, 6.403], [7.469, 7.11, 5.927], [3.407, 7.703, 10.612], [4.72, 8.82, 1.105], [10.874, 1.852, 7.855], [9.075, 5.231, 1.807], [11.163, 9.302, 11.372], [0.327, 6.876, 11.059], [6.154, 4.827, 7.289], [0.291, 11.865, 1.515], [0.912, 2.866, 11.89], [7.326, 11.682, 6.398], [6.088, 9.362, 5.991], [3.264, 2.661, 1.399], [9.522, 7.631, 1.061], [8.495, 3.282, 0.157], [9.405, 1.146, 5.711], [4.845, 0.879, 9.854], [3.843, 5.886, 6.658], [11.12, 9.544, 2.453], [0.493, 7.282, 3.795], [8.453, 7.291, 3.47], [1.084, 6.249, 6.898], [0.428, 9.057, 5.858], [9.296, 5.624, 10.52], [6.404, 5.197, 4.388], [4.291, 5.152, 9.167], [11.902, 0.261, 10.101], [2.041, 8.838, 1.453], [4.933, 11.116, 7.563], [8.628, 2.348, 2.827], [5.441, 7.338, 8.208], [3.23, 3.221, 10.745], [9.532, 0.544, 0.372], [3.658, 9.717, 3.407], [4.266, 2.52, 7.807], [5.158, 2.686, 3.249]], "Si": [[11.499, 5.586, 6.855], [8.475, 6.748, 1.91], [7.195, 10.26, 10.361], [11.702, 8.177, 10.271], [0.858, 10.62, 5.665], [9.769, 6.289, 9.136], [3.495, 8.688, 2.159], [4.958, 5.852, 7.858], [4.727, 1.953, 1.855], [2.433, 2.369, 11.913], [5.854, 10.952, 6.244], [11.631, 11.034, 2.786]]}}, "structure_relaxed_by_dft": {"cubic_cell_side_angstrom": 11.798, "positions_angstrom": {"Bi": [[5.168, 3.422, 5.303], [3.422, 0.364, 8.041], [2.43, 5.578, 10.759], [9.253, 9.54, 0.759], [2.896, 8.63, 8.683], [0.38, 7.507, 1.556], [7.894, 1.608, 11.255], [3.46, 11.532, 3.787], [10.31, 1.908, 1.922], [1.002, 10.863, 11.277], [0.17, 2.151, 9.505], [3.366, 5.028, 2.219], [2.133, 4.252, 6.343], [7.987, 5.073, 5.927], [7.312, 4.079, 2.322], [7.377, 8.328, 7.459], [10.369, 4.594, 11.644], [9.335, 11.291, 7.442], [11.3, 1.704, 5.756], [6.067, 7.689, 4.193], [4.538, 11.12, 11.213], [10.254, 8.251, 4.829], [2.073, 7.217, 4.92], [7.74, 0.986, 4.413], [5.112, 3.061, 9.367], [5.556, 7.251, 11.355]], "O": [[6.885, 11.319, 11.272], [10.281, 6.419, 5.954], [3.476, 7.108, 2.923], [9.277, 9.37, 6.445], [2.487, 0.757, 11.366], [5.209, 0.013, 4.964], [6.898, 6.364, 1.277], [7.748, 8.761, 11.175], [8.243, 6.28, 7.966], [10.701, 5.275, 8.274], [10.408, 0.279, 3.378], [0.887, 10.876, 3.916], [7.988, 10.339, 9.029], [4.215, 5.573, 0.263], [2.192, 5.036, 4.407], [7.034, 2.62, 5.559], [6.071, 2.142, 0.585], [1.684, 5.697, 1.146], [4.635, 0.252, 1.9], [10.125, 7.677, 9.2], [5.568, 9.456, 10.041], [0.805, 8.785, 9.266], [2.953, 10.529, 9.597], [10.263, 2.842, 10.472], [2.47, 10.724, 5.89], [11.587, 4.059, 6.083], [11.656, 11.39, 6.33], [7.585, 7.157, 5.584], [3.31, 7.574, 10.454], [4.79, 8.572, 1.061], [10.827, 1.786, 7.765], [8.727, 5.638, 2.969], [10.984, 9.147, 11.275], [0.18, 6.692, 10.847], [6.08, 4.731, 7.069], [0.239, 11.724, 1.417], [1.085, 3.029, 0.017], [7.296, 11.546, 6.445], [6.132, 9.332, 5.661], [3.498, 2.568, 1.233], [9.485, 7.433, 1.185], [8.712, 3.446, 0.678], [9.323, 1.117, 5.789], [4.813, 0.803, 9.65], [3.752, 5.717, 6.467], [10.9, 9.533, 2.523], [0.39, 7.121, 3.678], [7.774, 8.221, 2.978], [1.055, 6.113, 6.845], [0.421, 8.907, 5.679], [9.02, 5.487, 10.339], [6.299, 5.089, 4.373], [4.328, 5.142, 9.004], [11.504, 0.214, 10.123], [2.098, 8.896, 1.477], [4.886, 10.796, 7.441], [8.746, 2.635, 3.291], [5.369, 7.311, 7.803], [3.267, 3.143, 10.448], [8.992, 0.63, 0.921], [3.922, 9.536, 3.369], [4.267, 2.466, 7.519], [5.337, 2.531, 3.121]], "Si": [[11.306, 5.496, 6.769], [8.222, 6.909, 2.069], [7.098, 9.993, 10.309], [11.441, 8.039, 10.108], [0.916, 10.458, 5.544], [9.505, 6.179, 8.971], [3.551, 8.552, 2.102], [4.916, 5.789, 7.624], [4.931, 1.831, 1.716], [2.525, 2.344, 11.689], [5.845, 10.874, 6.148], [11.509, 11.016, 2.774]]}}, "run_times": ["melt and quench on the learned potential PET-MAD-S 1.6 (with VASP's single points, to correct its pressure), 6 runs (96 to 101 atoms): 6,877 to 7,739 s each on 4 vCPUs (AMD EPYC).", "r²SCAN+rVV10 relaxation in VASP, 6 runs (96 to 101 atoms): 520 to 1,922 s each on 16 vCPUs (AMD EPYC, Intel Xeon).", "r²SCAN response to a field in VASP, 3 runs (96 to 101 atoms): 2,702 to 3,757 s each on 16 vCPUs (AMD EPYC, Intel Xeon).", "a step, with no result, 3 runs: 2,482 to 4,158 s each on 16 vCPUs (AMD EPYC).", "r²SCAN+rVV10 elastic constants in VASP, 5 runs (96 to 101 atoms): 689 to 1,925 s each on 16 vCPUs (AMD EPYC, Intel Xeon).", "HSE06 levels in VASP, 4 runs (96 to 101 atoms): 175 to 330 s each on 16 vCPUs (AMD EPYC).", "r²SCAN optical spectrum in VASP, 4 runs (96 to 101 atoms): 396 to 922 s each on 16 vCPUs (AMD EPYC, Intel Xeon).", "r²SCAN response to a field in VASP, with no result: 6,081 s on 16 vCPUs (AMD EPYC).", "r²SCAN+rVV10 elastic constants in VASP, with no result: 1,148 s on 16 vCPUs (AMD EPYC)."]}